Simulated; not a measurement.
{"formula": "Li2BeSiTe4", "space_group": "I-4", "property": "relaxed structure and formation energy", "method": {"name": "r²SCAN+rVV10", "program": "dft"}, "notes": ["A learned potential took the relaxation's first steps, and DFT finished it. No distortion of lower symmetry was looked for, except any that an order of spins or orbitals brings, so the crystal may be unstable against one.", "The values with spin–orbit coupling rest on a further run, with no atom moved. All the others leave it out.", "The hull is built from a list of measured and predicted phases of these elements, in the same method. Most of those were relaxed by a learned potential and then loosely by DFT, which in a few left the potential's cell as it was.", "A label such as Li1 counts that element's sites, in the structure's order.", "The formation energy is relative to bcc Li, hcp Be, diamond Si and trigonal Te.", "Our list of phases has no other structure of this formula, so none was compared.", "The gap in r²SCAN+rVV10 is typically 20 to 30% too narrow, by our tests.", "With spin–orbit coupling a gap in r²SCAN+rVV10 is usually too narrow, so it needn't be nearer the real one than the gap without."], "values": {"formation_energy_eV_per_atom": -0.59, "energy_above_hull_meV_per_atom": 7, "cohesive_energy_eV_per_atom": 3.34, "band_gap_eV": 1.72, "gap_is_direct": false, "least_direct_gap_eV": 2.2, "density_g_per_cm3": 4.3, "volume_Å3_per_atom": 27.07, "magnetic_order": "none", "formation_energy_with_spin_orbit_eV_per_atom": -0.582, "band_gap_with_spin_orbit_eV": 1.53, "least_direct_gap_with_spin_orbit_eV": 2.0, "dimensions_of_bonding": 3, "is_polar": false, "nearest_neighbours_Å": {"Be–Te": 2.44, "Si–Te": 2.52, "Li–Te": 2.72}, "neighbours": {"Li1": "4 Te at 2.72 Å [LiTe₄ tetrahedron, angles 103 to 122°]", "Li2": "4 Te at 2.77 Å [LiTe₄ tetrahedron, angles 106 to 118°]", "Be": "4 Te at 2.44 Å [BeTe₄ tetrahedron, angles 107 to 115°]", "Si": "4 Te at 2.52 Å [SiTe₄ tetrahedron]", "Te": "1 Be at 2.44 Å, 1 Si at 2.52 Å and 2 Li at 2.72 and 2.77 Å"}, "lowest_mixture_of_other_formulas": [{"formula": "LiSiTe2", "space_group": "P-1", "share_of_atoms": 0.5, "formation_energy_eV_per_atom": -0.521, "structure_is_by_analogy": true}, {"formula": "BeTe", "space_group": "F-43m", "share_of_atoms": 0.25, "formation_energy_eV_per_atom": -0.461, "structure_is_from": "the Materials Project"}, {"formula": "Li2Te", "space_group": "Fm-3m", "share_of_atoms": 0.188, "formation_energy_eV_per_atom": -1.178, "structure_is_from": "the Materials Project"}, {"formula": "Te", "share_of_atoms": 0.062}], "energy_above_that_mixture_meV_per_atom": 7}, "structure": {"cell": {"a": 6.278, "c": 10.99}, "sites": [["Li", "2a", 0, 0, 0], ["Li", "2c", 0, 0.5, 0.25], ["Be", "2b", 0, 0, 0.5], ["Si", "2d", 0, 0.5, 0.75], ["Te", "8g", 0.2149, 0.2483, 0.6195]], "relaxed_in": "r²SCAN+rVV10", "before_relaxation": {"source": "a calculated one from the Alexandria database", "space_group": "I-4", "cell": {"a": 6.337, "c": 11.116}, "sites": [["Li", "2a", 0, 0, 0], ["Li", "2c", 0, 0.5, 0.25], ["Be", "2b", 0, 0, 0.5], ["Si", "2d", 0, 0.5, 0.75], ["Te", "8g", 0.2135, 0.2471, 0.619]]}}, "notes_on_the_results": {"notes": ["Through its 4 Te, each Li shares corners with 4 Li (Li–Te–Li 99°), 4 Be and 4 Si. Through its 4 Te, Be shares corners with 8 Li and 4 Si. Through its 4 Te, Si shares corners with 8 Li and 4 Be.", "No moments survive from a start with parallel spins.", "The band gap is indirect, from Γ to the zone-boundary point k = (0, 0, 1). The least direct gap lies at Γ. Here k is in the reciprocal axes of the conventional cell."], "on_the_method": {"known_error": "On compounds with a large volume per atom in our tests, it missed measured formation enthalpies by 0.06 eV per atom and volumes by 1.7% on average. Its competing phases and elements may have used any of our builds. Put on one zero, their energies agreed within 0.13 meV per atom in nine of ten, but about one magnetic run in fifty ended in another state."}}, "run_times": {"relaxation_and_ground_state": ["The learned potential PET-MAD, first guess at the structure, which DFT may not use (8 atoms): 11 s on 4 vCPUs (AMD EPYC).", "r²SCAN+rVV10 single point, 3 runs (8 atoms): from 5 s (32 k-points) to 14 s (4×4×4 k-mesh, spin-polarised) on 4 vCPUs, summing to 27 s.", "r²SCAN+rVV10 relaxation (8 atoms, 4×4×4 k-mesh, 4 steps): 14 s on 4 vCPUs (Intel Xeon).", "r²SCAN+rVV10 single point with band energies, 2 runs (8 atoms, 4×4×4 k-mesh): 6 s (bands at 6 k-points) and 8 s (bands at 62 k-points) on 4 vCPUs (AMD EPYC).", "r²SCAN+rVV10+SOC single point with band energies, 2 runs (8 atoms, 32 k-points): 4 s (bands at 8 k-points) and 12 s (with a search for the band edges over many further k-points) on 16 vCPUs (AMD EPYC).", "Together these used 8.7 vCPU-minutes."]}}